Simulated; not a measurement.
{"formula": "Ba3WN4", "space_group": "Pmn2_1", "property": "Bader charges", "method": {"name": "r²SCAN, with Bader's analysis of the density", "program": "our DFT code", "known_error": "In our tests on over 100 crystals, our DFT code's and VASP's mean charges of an element differed by 0.01 e in the median, and by about 0.3 e at most, in perchlorates, where our DFT code's match a calculation with all the electrons."}, "notes": ["Sites are numbered by element in the order of the structure's list, and are given only where an element's atoms differ by 0.05 e or more.", "A Bader charge is not an oxidation state: in a salt it's usually smaller, and in an alloy it also counts how the atoms share the space.", "Our own script averages the atoms' charges, and gives any maximum of the density on a bond between two like atoms of a non-metal or metalloid to those atoms.", "The values leave out spin–orbit coupling.", "The remaining notes are on the crystal's structure and ground state.", "The gap in r²SCAN is typically 20 to 30% too narrow, by our tests."], "structure": {"cell": {"a": 8.183, "b": 7.237, "c": 6.039}, "sites": [["Ba", "2a", 0, 0.1345, 0], ["Ba", "4b", 0.2407, 0.325, 0.4982], ["W", "2a", 0, 0.8176, 0.4702], ["N", "2a", 0, 0.07, 0.5475], ["N", "2a", 0, 0.8111, 0.1608], ["N", "4b", 0.1936, 0.6962, 0.5581]], "relaxed_in": "r²SCAN", "starting_structure": "a calculated one from the Alexandria database"}, "values": {"mean_charges_e": {"Ba": 1.41, "W": 2.35, "N": -1.65}, "charges_of_unlike_sites_e": {"N1": -1.65, "N2": -1.6, "N3": -1.66}, "mean_basin_volumes_Å3": {"Ba": 28.4, "W": 13.6, "N": 20.0}}, "ground_state": {"method": "r²SCAN", "program": "our DFT code", "energy_above_hull_meV_per_atom": 84, "magnetic_order": "none"}, "notes_on_the_results": {"notes": ["The remaining notes are on the crystal's structure and ground state.", "The crystal lies 84 meV per atom above another structure of this formula, one from the Materials Project in space group Pbca."]}, "run_times": {"this_property": ["Our DFT code, r²SCAN single point with Bader charges (16 atoms, 120 k-points): 73 s on 4 vCPUs (Intel Xeon)."]}}